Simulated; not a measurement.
{"formula": "Y2Pd6Si", "space_group": "Fm-3m", "property": "orbital make-up of the electronic states", "method": {"name": "r²SCAN, with Löwdin's projections of the states", "program": "our DFT code", "known_error": "In our tests on 61 crystals, our DFT code and VASP agreed within 0.05 eV on a centre and 1 point on a share nine times in ten, but another choice of orbitals often changes a share by 10 to 60% of itself, and typically moves a centre by 0.1 eV, or by 0.3 for an early metal's d and 0.7 for a metal's p."}, "notes": ["Our DFT code projects the states on free atoms' orbitals, made orthogonal by Löwdin's method, and our own script averages over energy, so counts and shares are approximate.", "A shell's centre is the mean energy of the middle 80% of its filled states, over all its element's atoms, and its marks are the means around their 10% and 90% points. Its count includes its share of the bonds, so a formally empty shell has one too.", "Energies are from the Fermi level, and states are counted down to −12 eV, or −17 for Y 4d and Si 3p. A shell may have gaps between its marks, so its centre is a mean and needn't be a level. Weight in a distant band can pull a mark far out, and the centre too.", "Densities of states are of both spins, and are converged to about 5%, except beside narrow peaks and in dips. Those at the Fermi level are averaged over about 0.1 eV, so beside a steep edge they take in its tail.", "The rest of the states lies in shells that aren't named, such as most elements' outer s, or in no orbital, as between the atoms. Most metals' empty p shells aren't projected on, so their neighbours' counts and shares take in part of that weight.", "The d shell of Y is wide enough to take in part of the neighbours' states, so its weight in the filled states and at the Fermi level can be too high."], "structure": {"cell": {"a": 8.59}, "sites": [["Y", "8c", 0.25, 0.25, 0.25], ["Pd", "24e", 0.2698, 0, 0], ["Si", "4a", 0, 0, 0]], "relaxed_in": "r²SCAN", "starting_structure": "a calculated one from the Alexandria database"}, "values": {"filled_shells": {"Y 4d": {"electrons_per_atom": 1.8, "centre_eV": -3.3, "lower_mark_eV": -5.3, "upper_mark_eV": -1.0}, "Pd 4d": {"electrons_per_atom": 9.3, "centre_eV": -3.49, "lower_mark_eV": -5.0, "upper_mark_eV": -1.9}, "Si 3p": {"electrons_per_atom": 2.9, "centre_eV": -4.14, "lower_mark_eV": -6.1, "upper_mark_eV": -0.3}}, "states_at_the_fermi_level_per_eV_per_atom": 0.37, "mean_states_per_eV_per_atom_in_ranges_from_the_fermi_level": {"−1.5 to 0 eV": 0.29, "−0.3 to 0 eV": 0.73, "0 to 0.3 eV": 0.15, "0 to 1.5 eV": 0.53}, "shares_at_the_fermi_level_percent": {"Pd 4d": 45, "Si 3p": 19, "Y 4d": 14, "the rest": 22}, "states_at_the_fermi_level_per_eV_per_atom_of_its_element": {"Y 4d": 0.23, "Pd 4d": 0.25, "Si 3p": 0.63}}, "ground_state": {"method": "r²SCAN", "program": "our DFT code", "energy_above_hull_meV_per_atom": 51, "magnetic_order": "none"}, "notes_on_the_results": {"notes": ["Within 1.5 eV of the Fermi level the density of states, per eV and atom and averaged over about 0.1 eV, is highest (0.91) at the lower end of that range. Within 1.5 eV of the Fermi level it is lowest (0.088) at −0.50 eV.", "The remaining notes are on the crystal's structure and ground state.", "Another structure of this formula, one built by analogy with a form of Ca₂Pd₆Si, in space group R-3m, lies 29 meV per atom below the crystal."]}, "run_times": {"this_property": ["Our DFT code, r²SCAN single point with density of states (9 atoms, 7×7×7 k-mesh, 13×13×13 k-mesh for the density of states): 27 s on 4 vCPUs (AMD EPYC)."]}}